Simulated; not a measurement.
{"formula": "Ba2YInS5", "space_group": "Cmc2_1", "property": "surface energy and band edges", "of": {"face": "(0 0 1)", "terminations": ["Ba, with S at 0.35 Å beneath it as cut", "S, with Ba at 0.53 Å beneath it as cut"]}, "method": {"name": "r²SCAN+rVV10 on a slab", "program": "dft"}, "notes": ["The cut breaks 18.9 Ba–S (3.19 to 3.69 Å) bonds per nm², for the two new faces together.", "The slab's two sides differ, so its energy and stress are their means, and any pair of numbers is in the order of the terminations.", "The slab is bare and stoichiometric. A learned potential (PET-OMat) chose its cut.", "The remaining notes are on the crystal's structure and ground state.", "The gap in r²SCAN+rVV10 is typically 20 to 30% too narrow, by our tests."], "caution": "Some of these results are doubtful; see the notes after them.", "structure": {"cell": {"a": 4.12, "b": 17.97, "c": 12.887}, "sites": [["Ba", "4a", 0, 0.115, 0], ["Ba", "4a", 0, 0.1343, 0.3705], ["Y", "4a", 0, 0.2121, 0.6645], ["In", "4a", 0, 0.4518, 0.2411], ["S", "4a", 0, 0.0508, 0.6323], ["S", "4a", 0, 0.2893, 0.0269], ["S", "4a", 0, 0.3154, 0.3087], ["S", "4a", 0, 0.3581, 0.6821], ["S", "4a", 0, 0.4944, 0.9116]], "relaxed_in": "r²SCAN+rVV10", "starting_structure": "a calculated one from the Alexandria database", "slab": {"atoms": 36, "thickness_A": 25.8, "surface_cell": {"a": 4.12, "b": 9.22, "gamma": 77.1}}}, "values": {"mean_surface_energy_J_per_m2": null, "ionisation_energy_eV": null, "electron_affinity_eV": null}, "ground_state": {"method": "r²SCAN+rVV10", "program": "dft", "energy_above_hull_meV_per_atom": 5, "magnetic_order": "none"}, "notes_on_the_results": {"notes": ["As cut, the slab has an electric field inside, from a polar cut or from charge that passes between its sides, and it wasn't relaxed. Another termination of this face needn't have one. Such a field tilts a slab's levels, and makes its energy depend on its thickness. So its figures are unreliable, and none is given as a value."], "on_the_method": {"known_error": "None applies, since it gives no value."}}, "run_times": {"this_property": ["The learned potential PET-OMat, first guess at the structure, which DFT may not use (18 atoms): 14 s on 4 vCPUs (AMD EPYC).", "The learned potential PET-OMat, screening and relaxations of candidate slabs, 4 runs (at most 128 atoms): from 36 s (1 face) to 6.2 min (14 faces) on 16 vCPUs, summing to 9.6 min.", "r²SCAN+rVV10 relaxation in a fixed cell, 4 runs (cell with vacuum): from 38 s (36 atoms, 8 k-points, 6 steps) to 3.4 min (162 atoms, 2 k-points, 7 steps) on 16 vCPUs (Intel Xeon), summing to 7.8 min.", "r²SCAN+rVV10 single point, 11 runs: from 34 s (108 atoms, 1 k-point, cell with vacuum) to 3.8 min (54 atoms, 56 k-points, cell with vacuum) on 16 vCPUs (Intel Xeon), summing to 20 min.", "r²SCAN+rVV10 single point, 5 runs: from 27 s (18 atoms, 30 k-points) to 47 s (36 atoms, 3 k-points, cell with vacuum) on 4 vCPUs (Intel Xeon), summing to 3.2 min.", "r²SCAN+rVV10 single point with band energies, 2 runs (cell with vacuum): 2.4 min (54 atoms, 10 k-points, bands at 21 k-points) and 8.8 min (162 atoms, 4 k-points, bands at 12 k-points) on 16 vCPUs (Intel Xeon).", "r²SCAN+rVV10 single point with band energies, 2 runs (18 atoms, 20 k-points, bands at 1 k-point): 18 to 20 s each on 4 vCPUs (Intel Xeon).", "HSE06 single point, 3 runs: from 35 s (18 atoms, 20 k-points) to 4.1 min (108 atoms, 1 k-point, cell with vacuum) on 16 vCPUs (Intel Xeon), summing to 6.2 min.", "Together these used 15 vCPU-hours.", "These runs were for 4 cuts of its faces together."]}}